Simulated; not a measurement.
{"formula": "ZrNiAl", "space_group": "Pnma", "property": "relaxed structure and formation energy", "method": {"name": "r²SCAN", "program": "dft", "known_error": "On alloys and other crystals with few anions or none in our tests, it missed measured formation enthalpies by 0.05 eV per atom and volumes by 1.5% on average. Its competing phases and elements may have used any of our builds. Put on one zero, their energies agreed within 0.13 meV per atom in nine of ten, but about one magnetic run in fifty ended in another state."}, "notes": ["A learned potential took the relaxation's first steps, and DFT finished it. No distortion of lower symmetry was looked for, except any that an order of spins or orbitals brings, so the crystal may be unstable against one.", "The hull is built from a list of measured and predicted phases of these elements, in the same method. Most of those were relaxed by a learned potential and then loosely by DFT, which in a few left the potential's cell as it was.", "In our tests the cohesive energies of 22 transition metals missed by 0.4 eV per atom on average, and a compound carries its elements' errors in proportion.", "The states at the Fermi level are averaged over about 0.1 eV.", "The formation energy is relative to ω-Zr (lower in r²SCAN than its usual form), ferromagnetic fcc Ni and fcc Al."], "structure": {"cell": {"a": 6.542, "b": 3.993, "c": 7.311}, "sites": [["Zr", "4c", 0.0178, 0.25, 0.18], ["Ni", "4c", 0.2663, 0.25, 0.8925], ["Al", "4c", 0.1486, 0.25, 0.5671]], "relaxed_in": "r²SCAN", "before_relaxation": {"source": "a calculated one from the Alexandria database", "space_group": "Pnma", "cell": {"a": 6.582, "b": 4.019, "c": 7.345}, "sites": [["Zr", "4c", 0.0182, 0.25, 0.1794], ["Ni", "4c", 0.268, 0.25, 0.8913], ["Al", "4c", 0.1506, 0.25, 0.5671]]}}, "values": {"formation_energy_eV_per_atom": -0.63, "energy_above_hull_meV_per_atom": 48, "cohesive_energy_eV_per_atom": 5.27, "band_gap_eV": 0.0, "states_at_fermi_level_per_eV_per_atom": 0.66, "unenhanced_sommerfeld_coefficient_mJ_per_K2_per_mol_of_atoms": 1.54, "density_g_per_cm3": 6.15, "volume_Å3_per_atom": 15.92, "magnetic_order": "none", "dimensions_of_bonding": 3, "is_polar": false, "nearest_neighbours_Å": {"Ni–Al": 2.43, "Zr–Ni": 2.66}, "neighbours": {"Zr": "5 Ni (1 at 2.66, 2 at 2.78 and 2 at 2.90 Å), 6 Al at 2.93 to 3.07 Å and 4 Zr (2 at 3.31 and 2 at 3.43 Å)", "Ni": "4 Al (2 at 2.43, 1 at 2.50 and 1 at 2.52 Å) and 5 Zr (1 at 2.66, 2 at 2.78 and 2 at 2.90 Å)", "Al": "4 Ni (2 at 2.43, 1 at 2.50 and 1 at 2.52 Å), 6 Zr at 2.93 to 3.07 Å and 2 Al at 2.95 Å"}, "shortest_distances_of_other_pairs_Å": {"Ni–Ni": 3.88}, "lowest_mixture_of_other_formulas": [{"formula": "Zr2Ni2Al", "space_group": "P4/mbm", "share_of_atoms": 0.556, "formation_energy_eV_per_atom": -0.576, "structure_is_by_analogy": true}, {"formula": "ZrNiAl2", "space_group": "Cmcm", "share_of_atoms": 0.444, "formation_energy_eV_per_atom": -0.67, "structure_is_from": "Alexandria"}], "energy_above_that_mixture_meV_per_atom": -11}, "notes_on_the_results": {"notes": ["The crystal lies 48 meV per atom above another structure of this formula, one from the Materials Project in space group P-62m. That structure has a formation energy of −0.677 eV per atom and 15.8 Å³ per atom, and is listed with 9 atoms in its primitive cell. On its own mesh of k-points, that structure's gap is zero in r²SCAN. The Materials Project or the COD lists a sample in that space group.", "No lower state came from starting with parallel or opposed spins."]}, "run_times": {"relaxation_and_ground_state": ["The learned potential PET-OMat, first guess at the structure, which DFT may not use (12 atoms): 10 s on 4 vCPUs (Intel Xeon).", "r²SCAN single point, 10 runs (12 atoms): from 13 s (192 k-points, light settings) to 39 s (450 k-points) on 4 vCPUs (Intel Xeon), summing to 4.2 min.", "r²SCAN single point, 3 runs (spin-polarised, light settings): from 13 s (12 atoms, 168 k-points) to 42 s (24 atoms, 96 k-points) on 16 vCPUs (Intel Xeon), summing to 95 s.", "r²SCAN relaxation (12 atoms, 224 k-points, 6 steps): 13 s on 16 vCPUs (Intel Xeon).", "r²SCAN single point with band energies (12 atoms, 224 k-points, bands at 226 k-points): 6 s on 16 vCPUs (AMD EPYC).", "Together these used 48 vCPU-minutes."]}}